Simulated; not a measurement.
{"formula": "AgGaSe2", "space_group": "I-42d", "property": "relaxed structure and ground state", "method": {"name": "PBE", "program": "dft", "in_general": "The crystal is relaxed with density functional theory in a plane-wave PAW code, using PBE, a GGA functional, with spin. DFT starts from a learned potential's guess (PET-MAD or PET-OMat) where that lies near the starting structure, and from the starting structure too where the guess goes far. A few collinear magnetic orders are tried wherever a moment survives, and the relaxation keeps the starting symmetry unless such an order lowers it. All this is at 0 K, for perfectly ordered crystals, without zero-point energy, spin–orbit coupling, a Hubbard U or long-range dispersion forces."}, "structure": {"cell": {"a": 6.046, "c": 11.263}, "sites": [["Ag", "4a", 0, 0, 0], ["Ga", "4b", 0, 0, 0.5], ["Se", "8d", 0.2787, 0.25, 0.125]], "relaxed_in": "PBE", "starting_structure": "a measured one from the Crystallography Open Database", "before_relaxation": {"space_group": "I-42d", "cell": {"a": 5.973, "c": 10.88}, "sites": [["Ag", "4a", 0, 0, 0], ["Ga", "4b", 0, 0, 0.5], ["Se", "8d", 0.27, 0.25, 0.125]]}}, "values": {"volume_Å3_per_atom": 25.73, "density_g_per_cm3": 5.41, "formation_energy_eV_per_atom": -0.454, "band_gap_eV": 0.22, "least_direct_gap_eV": 0.22, "magnetic_order": "none"}, "measured": ["Measured at an unlisted temperature: a = 5.973 Å and c = 10.880 Å (Hahn et al., Zeitschrift für anorganische und allgemeine Chemie, 1953; COD 1509351). The relaxed volume is 6.1% larger. In the measured cell, the relaxed fractional coordinates put every atom within 0.06 Å of its measured place."], "notes_on_the_results": {"notes": ["Relaxed AgGaSe₂: space group I-42d, 8 atoms in the primitive cell, 25.73 Å³ per atom, 5.41 g/cm³", "Neighbours: Ag has 4 Se at 2.67 Å [AgSe₄ tetrahedron, angles 106 to 116°]. Ga has 4 Se at 2.46 Å [GaSe₄ tetrahedron]. Se has 2 Ga at 2.46 Å and 2 Ag at 2.67 Å.", "Formation energy: −0.454 eV per atom, from fcc Ag (space group Fm-3m), α-Ga (space group Cmce) and trigonal Se (space group P3_121).", "Magnetism: no moments survive from a start with parallel spins.", "Band gap (PBE): 0.22 eV, direct, at Γ."]}, "run_times": {"this_calculation": ["PBE single point, 5 runs (8 atoms): from 3 s (75 k-points, light settings) to 10 s (75 k-points, spin-polarised) on 4 vCPUs (Intel Xeon), summing to 32 s.", "PBE relaxation (8 atoms, 5×5×5 k-mesh, 6 steps): 1.7 min on 4 vCPUs (Intel Xeon).", "PBE single point with band energies, 3 runs (8 atoms, 5×5×5 k-mesh): from 6 s (bands at 3 k-points) to 18 s (bands at 70 k-points) on 4 vCPUs (Intel Xeon), summing to 39 s.", "Together these used 12 vCPU-minutes."]}}